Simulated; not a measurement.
{"material": "amorphous Sr₀.₇Al₀.₃O₁.₁₅ on GaN", "family": "amorphous insulators on GaN and silicon carbide", "design": {"channel": "GaN", "host": "Sr", "guest": "Al", "share": 0.3, "nitrogen": 0}, "what": "one periodic stack of amorphous Sr₀.₇Al₀.₃O₁.₁₅ and GaN(0001), with two interfaces", "formula": "Al16Ga120Sr37H18N120O70", "method": "Quenched from the melt with the learned potential PET-MAD, and partly relaxed in r²SCAN with the channel's inner planes held. The barriers use this stack's line-up, HSE06 edges for the channel, and dielectric-dependent PBE0 edges for the vibrating glass. The channel is two mirrored halves, whose backs are capped with hydrogen and face each other across a gap.", "check_against_measurements": {"summary": "Barriers for holes were compared with 18 photoemission values from three groups, mostly of simple oxides on GaN. A change of insulator within one group's values was 0.63 eV off, against 1.03 eV for predicting no change, but among the metal oxides alone it was hardly better than predicting no change. Barriers for electrons failed the same check (1.6 eV off, no better than no change), and oxynitrides, the interface's own dipole and the other properties are unchecked.", "properties": {"barrier for holes": {"bar": "missed, with an error in a change of 0.63 eV, where 0.5 was allowed and predicting no change gives 1.03", "least_change_taken_as_resolved": "0.65 eV"}}, "failed": {"barrier for electrons": "an error in a change of 1.63 eV, against a bar of 0.50 and 1.60 for predicting no change"}}, "known_limit": "Against 12 measured cases on GaN and SiC, ten of this method's conduction edges were within about 0.8 eV, as often high as low. MgO's was about 3 eV too low, and that of an oxide of Al and Ti 1.5 eV too high. So a change in the barrier for electrons between insulators was no better than predicting none.", "caveats": ["By our own rule, a cell is partly crystallised if its cations' strongest Bragg peak is over half a perfect crystal's. Glassy ones have 0.15 to 0.4 of it, and some lie between.", "The hybrid's gaps of these glasses can miss those of real films by about 2 eV either way. Silica's is 9.9 eV against a measured 8.9 (Afanas'ev and Stesmans, 2000), and MgO's barriers on GaN are 2.3 eV for holes and 0.1 for electrons, against a measured 1.2 and 2.8 (Supardan and colleagues, 2019)."], "quench_ps": 13.8, "partly_crystallised": false, "strongest_bragg_peak_of_the_cations": 0.264, "barriers_ev": {"electrons": 1.209, "holes": 0.921}, "r2scan_gap_at_one_k_point_ev": 1.693, "largest_force_left_ev_angstrom": 0.169, "structure_from_learned_potential": {"lattice_angstrom": [[9.567, 5.524, 0.0], [-9.567, 5.524, 0.0], [0.0, 0.0, 50.802]], "sites_fractional": [["Ga", 0.0046, 0.4998, 0.5509], ["Ga", 0.1685, 0.8341, 0.5525], ["Ga", 0.0096, 0.0076, 0.5524], ["Ga", 0.172, 0.3342, 0.5509], ["Ga", 0.3364, 0.6674, 0.5493], ["Ga", 0.3407, 0.1654, 0.5509], ["Ga", 0.5021, 0.5, 0.5532], ["Ga", 0.667, 0.8315, 0.5505], ["Ga", 0.5023, 0.9968, 0.5516], ["Ga", 0.6728, 0.3381, 0.5524], ["Ga", 0.8356, 0.6708, 0.5519], ["Ga", 0.8335, 0.1655, 0.5543], ["N", 0.1678, 0.6673, 0.5393], ["N", 0.3365, 0.9978, 0.5391], ["N", 0.1757, 0.1707, 0.5389], ["N", 0.3375, 0.5003, 0.539], ["N", 0.5015, 0.8336, 0.538], ["N", 0.5053, 0.3339, 0.5398], ["N", 0.6674, 0.6653, 0.539], ["N", 0.8378, 0.0023, 0.5406], ["N", 0.6678, 0.1674, 0.5406], ["N", 0.8397, 0.5037, 0.5395], ["N", 0.0033, 0.8373, 0.5401], ["N", 0.0018, 0.3306, 0.5399], ["Ga", 0.1664, 0.667, 0.5007], ["Ga", 0.3337, 0.9995, 0.5009], ["Ga", 0.1677, 0.167, 0.5007], ["Ga", 0.3344, 0.4996, 0.5007], ["Ga", 0.5004, 0.8338, 0.5002], ["Ga", 0.5009, 0.3337, 0.5013], ["Ga", 0.6664, 0.666, 0.501], ["Ga", 0.8343, 0.0009, 0.5016], ["Ga", 0.667, 0.1669, 0.5016], ["Ga", 0.8339, 0.5005, 0.501], ["Ga", 0.0003, 0.8339, 0.5014], ["Ga", 0.9998, 0.3323, 0.5012], ["N", 0.0, 0.5, 0.4886], ["N", 0.1667, 0.8333, 0.4886], ["N", 0.0, 0.0, 0.4886], ["N", 0.1667, 0.3333, 0.4886], ["N", 0.3333, 0.6667, 0.4886], ["N", 0.3333, 0.1667, 0.4886], ["N", 0.5, 0.5, 0.4886], ["N", 0.6667, 0.8333, 0.4886], ["N", 0.5, 0.0, 0.4886], ["N", 0.6667, 0.3333, 0.4886], ["N", 0.8333, 0.6667, 0.4886], ["N", 0.8333, 0.1667, 0.4886], ["Ga", 0.0, 0.5, 0.45], ["Ga", 0.1667, 0.8333, 0.45], ["Ga", 0.0, 0.0, 0.45], ["Ga", 0.1667, 0.3333, 0.45], ["Ga", 0.3333, 0.6667, 0.45], ["Ga", 0.3333, 0.1667, 0.45], ["Ga", 0.5, 0.5, 0.45], ["Ga", 0.6667, 0.8333, 0.45], ["Ga", 0.5, 0.0, 0.45], ["Ga", 0.6667, 0.3333, 0.45], ["Ga", 0.8333, 0.6667, 0.45], ["Ga", 0.8333, 0.1667, 0.45], ["N", 0.1667, 0.6667, 0.4374], ["N", 0.3333, 1.0, 0.4374], ["N", 0.1667, 0.1667, 0.4374], ["N", 0.3333, 0.5, 0.4374], ["N", 0.5, 0.8333, 0.4374], ["N", 0.5, 0.3333, 0.4374], ["N", 0.6667, 0.6667, 0.4374], ["N", 0.8333, 1.0, 0.4374], ["N", 0.6667, 0.1667, 0.4374], ["N", 0.8333, 0.5, 0.4374], ["N", 0.0, 0.8333, 0.4374], ["N", 1.0, 0.3333, 0.4374], ["Ga", 0.1667, 0.6667, 0.3989], ["Ga", 0.3333, 1.0, 0.3989], ["Ga", 0.1667, 0.1667, 0.3989], ["Ga", 0.3333, 0.5, 0.3989], ["Ga", 0.5, 0.8333, 0.3989], ["Ga", 0.5, 0.3333, 0.3989], ["Ga", 0.6667, 0.6667, 0.3989], ["Ga", 0.8333, 1.0, 0.3989], ["Ga", 0.6667, 0.1667, 0.3989], ["Ga", 0.8333, 0.5, 0.3989], ["Ga", 0.0, 0.8333, 0.3989], ["Ga", 1.0, 0.3333, 0.3989], ["N", 0.0, 0.5, 0.3863], ["N", 0.1667, 0.8333, 0.3863], ["N", 0.0, 0.0, 0.3863], ["N", 0.1667, 0.3333, 0.3863], ["N", 0.3333, 0.6667, 0.3863], ["N", 0.3333, 0.1667, 0.3863], ["N", 0.5, 0.5, 0.3863], ["N", 0.6667, 0.8333, 0.3863], ["N", 0.5, 0.0, 0.3863], ["N", 0.6667, 0.3333, 0.3863], ["N", 0.8333, 0.6667, 0.3863], ["N", 0.8333, 0.1667, 0.3863], ["Ga", 0.0, 0.5, 0.3478], ["Ga", 0.1667, 0.8333, 0.3478], ["Ga", 0.0, 0.0, 0.3478], ["Ga", 0.1667, 0.3333, 0.3478], ["Ga", 0.3333, 0.6667, 0.3478], ["Ga", 0.3333, 0.1667, 0.3478], ["Ga", 0.5, 0.5, 0.3478], ["Ga", 0.6667, 0.8333, 0.3478], ["Ga", 0.5, 0.0, 0.3478], ["Ga", 0.6667, 0.3333, 0.3478], ["Ga", 0.8333, 0.6667, 0.3478], ["Ga", 0.8333, 0.1667, 0.3478], ["N", 0.1667, 0.6667, 0.3352], ["N", 0.3333, 1.0, 0.3352], ["N", 0.1667, 0.1667, 0.3352], ["N", 0.3333, 0.5, 0.3352], ["N", 0.5, 0.8333, 0.3352], ["N", 0.5, 0.3333, 0.3352], ["N", 0.6667, 0.6667, 0.3352], ["N", 0.8333, 1.0, 0.3352], ["N", 0.6667, 0.1667, 0.3352], ["N", 0.8333, 0.5, 0.3352], ["N", 0.0, 0.8333, 0.3352], ["N", 1.0, 0.3333, 0.3352], ["H", 0.3333, 1.0, 0.3151], ["H", 0.1667, 0.1667, 0.3151], ["H", 0.3333, 0.5, 0.3151], ["H", 0.5, 0.8333, 0.3151], ["H", 0.6667, 0.6667, 0.3151], ["H", 0.6667, 0.1667, 0.3151], ["H", 0.8333, 0.5, 0.3151], ["H", 0.0, 0.8333, 0.3151], ["H", 1.0, 0.3333, 0.3151], ["Ga", 0.9864, 0.4755, 0.0013], ["Ga", 0.1701, 0.8338, 0.9982], ["Ga", 0.9942, 0.997, 0.9981], ["Ga", 0.1723, 0.3334, 0.0092], ["Ga", 0.3218, 0.6551, 0.9975], ["Ga", 0.3358, 0.1713, 0.9999], ["Ga", 0.5172, 0.5108, 0.9954], ["Ga", 0.665, 0.845, 0.997], ["Ga", 0.5001, 0.0065, 0.9997], ["Ga", 0.6665, 0.3352, 0.9997], ["Ga", 0.8452, 0.6616, 0.9978], ["Ga", 0.8428, 0.1881, 0.0011], ["N", 0.1561, 0.6558, 0.011], ["N", 0.3328, 0.0029, 0.0128], ["N", 0.165, 0.1619, 0.0124], ["N", 0.3422, 0.5013, 0.0116], ["N", 0.4899, 0.8297, 0.0106], ["N", 0.5012, 0.3399, 0.0122], ["N", 0.6786, 0.6785, 0.0101], ["N", 0.834, 0.0106, 0.0112], ["N", 0.6684, 0.1694, 0.013], ["N", 0.832, 0.4943, 0.0136], ["N", 0.0035, 0.8353, 0.0116], ["N", 0.0095, 0.3328, 0.0176], ["Ga", 0.1653, 0.6655, 0.0501], ["Ga", 0.3331, 0.9998, 0.0508], ["Ga", 0.1661, 0.1627, 0.0518], ["Ga", 0.3384, 0.5038, 0.0513], ["Ga", 0.4991, 0.8331, 0.0498], ["Ga", 0.5006, 0.3352, 0.0504], ["Ga", 0.6691, 0.6688, 0.0492], ["Ga", 0.8332, 0.0011, 0.0501], ["Ga", 0.6664, 0.1671, 0.0511], ["Ga", 0.8327, 0.4997, 0.0514], ["Ga", 0.0003, 0.8329, 0.0501], ["Ga", 0.9993, 0.3333, 0.0544], ["N", 0.0, 0.5, 0.0637], ["N", 0.1667, 0.8333, 0.0637], ["N", 0.0, 0.0, 0.0637], ["N", 0.1667, 0.3333, 0.0637], ["N", 0.3333, 0.6667, 0.0637], ["N", 0.3333, 0.1667, 0.0637], ["N", 0.5, 0.5, 0.0637], ["N", 0.6667, 0.8333, 0.0637], ["N", 0.5, 0.0, 0.0637], ["N", 0.6667, 0.3333, 0.0637], ["N", 0.8333, 0.6667, 0.0637], ["N", 0.8333, 0.1667, 0.0637], ["Ga", 0.0, 0.5, 0.1022], ["Ga", 0.1667, 0.8333, 0.1022], ["Ga", 0.0, 0.0, 0.1022], ["Ga", 0.1667, 0.3333, 0.1022], ["Ga", 0.3333, 0.6667, 0.1022], ["Ga", 0.3333, 0.1667, 0.1022], ["Ga", 0.5, 0.5, 0.1022], ["Ga", 0.6667, 0.8333, 0.1022], ["Ga", 0.5, 0.0, 0.1022], ["Ga", 0.6667, 0.3333, 0.1022], ["Ga", 0.8333, 0.6667, 0.1022], ["Ga", 0.8333, 0.1667, 0.1022], ["N", 0.1667, 0.6667, 0.1148], ["N", 0.3333, 1.0, 0.1148], ["N", 0.1667, 0.1667, 0.1148], ["N", 0.3333, 0.5, 0.1148], ["N", 0.5, 0.8333, 0.1148], ["N", 0.5, 0.3333, 0.1148], ["N", 0.6667, 0.6667, 0.1148], ["N", 0.8333, 1.0, 0.1148], ["N", 0.6667, 0.1667, 0.1148], ["N", 0.8333, 0.5, 0.1148], ["N", 0.0, 0.8333, 0.1148], ["N", 1.0, 0.3333, 0.1148], ["Ga", 0.1667, 0.6667, 0.1534], ["Ga", 0.3333, 1.0, 0.1534], ["Ga", 0.1667, 0.1667, 0.1534], ["Ga", 0.3333, 0.5, 0.1534], ["Ga", 0.5, 0.8333, 0.1534], ["Ga", 0.5, 0.3333, 0.1534], ["Ga", 0.6667, 0.6667, 0.1534], ["Ga", 0.8333, 1.0, 0.1534], ["Ga", 0.6667, 0.1667, 0.1534], ["Ga", 0.8333, 0.5, 0.1534], ["Ga", 0.0, 0.8333, 0.1534], ["Ga", 1.0, 0.3333, 0.1534], ["N", 0.0, 0.5, 0.166], ["N", 0.1667, 0.8333, 0.166], ["N", 0.0, 0.0, 0.166], ["N", 0.1667, 0.3333, 0.166], ["N", 0.3333, 0.6667, 0.166], ["N", 0.3333, 0.1667, 0.166], ["N", 0.5, 0.5, 0.166], ["N", 0.6667, 0.8333, 0.166], ["N", 0.5, 0.0, 0.166], ["N", 0.6667, 0.3333, 0.166], ["N", 0.8333, 0.6667, 0.166], ["N", 0.8333, 0.1667, 0.166], ["Ga", 0.0, 0.5, 0.2045], ["Ga", 0.1667, 0.8333, 0.2045], ["Ga", 0.0, 0.0, 0.2045], ["Ga", 0.1667, 0.3333, 0.2045], ["Ga", 0.3333, 0.6667, 0.2045], ["Ga", 0.3333, 0.1667, 0.2045], ["Ga", 0.5, 0.5, 0.2045], ["Ga", 0.6667, 0.8333, 0.2045], ["Ga", 0.5, 0.0, 0.2045], ["Ga", 0.6667, 0.3333, 0.2045], ["Ga", 0.8333, 0.6667, 0.2045], ["Ga", 0.8333, 0.1667, 0.2045], ["N", 0.1667, 0.6667, 0.2171], ["N", 0.3333, 1.0, 0.2171], ["N", 0.1667, 0.1667, 0.2171], ["N", 0.3333, 0.5, 0.2171], ["N", 0.5, 0.8333, 0.2171], ["N", 0.5, 0.3333, 0.2171], ["N", 0.6667, 0.6667, 0.2171], ["N", 0.8333, 1.0, 0.2171], ["N", 0.6667, 0.1667, 0.2171], ["N", 0.8333, 0.5, 0.2171], ["N", 0.0, 0.8333, 0.2171], ["N", 1.0, 0.3333, 0.2171], ["H", 0.3333, 1.0, 0.2372], ["H", 0.1667, 0.1667, 0.2372], ["H", 0.3333, 0.5, 0.2372], ["H", 0.5, 0.8333, 0.2372], ["H", 0.6667, 0.6667, 0.2372], ["H", 0.6667, 0.1667, 0.2372], ["H", 0.8333, 0.5, 0.2372], ["H", 0.0, 0.8333, 0.2372], ["H", 1.0, 0.3333, 0.2372], ["O", 0.8217, 0.6679, 0.5879], ["Sr", 0.1276, 0.0106, 0.7318], ["O", 0.951, 0.4326, 0.8083], ["O", 0.8171, 0.9252, 0.9047], ["O", 0.7265, 0.4577, 0.7417], ["O", 0.6235, 0.3478, 0.8557], ["O", 0.062, 0.3231, 0.8606], ["O", 0.1953, 0.3477, 0.5884], ["Sr", 0.8411, 0.9327, 0.6136], ["O", 0.3267, 0.1383, 0.5878], ["O", 0.0198, 0.483, 0.5889], ["O", 0.143, 0.9582, 0.8822], ["O", 0.9325, 0.9548, 0.837], ["Al", 0.6289, 0.4786, 0.8351], ["Sr", 0.8915, 0.4555, 0.8544], ["Sr", 0.6909, 0.9549, 0.768], ["O", 0.5581, 0.5826, 0.8467], ["Sr", 0.6808, 0.6398, 0.7271], ["Sr", 0.0935, 0.2948, 0.7312], ["O", 0.2232, 0.372, 0.6814], ["O", 0.9832, 0.9964, 0.962], ["Sr", 0.8658, 0.1077, 0.9397], ["O", 0.9161, 0.6915, 0.9056], ["O", 0.4724, 0.9597, 0.5884], ["Sr", 0.7492, 0.0719, 0.7011], ["Sr", 0.8477, 0.3288, 0.7597], ["Al", 0.0051, 0.786, 0.6746], ["O", 0.645, 0.3299, 0.9642], ["O", 0.7128, 0.3792, 0.5889], ["O", 0.5011, 0.0432, 0.9641], ["O", 0.9353, 0.1745, 0.7696], ["Al", 0.3877, 0.8444, 0.8272], ["Al", 0.1203, 0.5566, 0.7962], ["Sr", 0.0371, 0.4107, 0.6656], ["O", 0.2318, 0.7904, 0.9085], ["Al", 0.6731, 0.5169, 0.6015], ["Sr", 0.6949, 0.7522, 0.6647], ["O", 0.8372, 0.354, 0.6356], ["Sr", 0.0004, 0.6884, 0.6189], ["O", 0.2373, 0.2107, 0.6339], ["Al", 0.0735, 0.3794, 0.8943], ["O", 0.3963, 0.5129, 0.7275], ["Sr", 0.4871, 0.1576, 0.7955], ["O", 0.0944, 0.2617, 0.9148], ["Al", 0.0827, 0.7848, 0.8919], ["O", 0.7166, 0.7259, 0.7748], ["O", 0.077, 0.5957, 0.7645], ["Sr", 0.4366, 0.1283, 0.8737], ["Sr", 0.7089, 0.7979, 0.819], ["O", 0.8767, 0.6351, 0.9632], ["Sr", 0.4506, 0.5521, 0.7774], ["O", 0.5351, 0.8763, 0.8085], ["Sr", 0.051, 0.0954, 0.6695], ["Sr", 0.3157, 0.7653, 0.6634], ["O", 0.1796, 0.8421, 0.5885], ["Sr", 0.3182, 0.516, 0.8477], ["Sr", 0.3083, 0.4201, 0.9421], ["O", 0.9496, 0.8447, 0.6468], ["O", 0.9142, 0.3311, 0.9722], ["O", 0.2793, 0.6984, 0.7105], ["Al", 0.3641, 0.3939, 0.7009], ["Sr", 0.0111, 0.0829, 0.8782], ["O", 0.3332, 0.6568, 0.5862], ["O", 0.2245, 0.4736, 0.8007], ["Sr", 0.3142, 0.8272, 0.7627], ["Al", 0.4264, 0.6905, 0.721], ["O", 0.3091, 0.225, 0.7132], ["Al", 0.4863, 0.8053, 0.6007], ["O", 0.5194, 0.457, 0.6827], ["O", 0.2372, 0.5434, 0.8938], ["O", 0.2828, 0.6088, 0.962], ["O", 0.368, 0.9935, 0.832], ["Sr", 0.7728, 0.7621, 0.9437], ["Sr", 0.3568, 0.1284, 0.6684], ["O", 0.3612, 0.9786, 0.6348], ["O", 0.0422, 0.0535, 0.5877], ["Sr", 0.1003, 0.8586, 0.8324], ["O", 0.5877, 0.171, 0.6812], ["Al", 0.495, 0.1885, 0.9517], ["O", 0.5017, 0.2001, 0.9175], ["O", 0.0979, 0.688, 0.8652], ["O", 0.2001, 0.8368, 0.9629], ["O", 0.5182, 0.8038, 0.634], ["Sr", 0.0254, 0.6019, 0.7183], ["Al", 0.1883, 0.5019, 0.6004], ["Sr", 0.7783, 0.7425, 0.875], ["O", 0.6222, 0.1237, 0.7584], ["O", 0.815, 0.0379, 0.6558], ["O", 0.8597, 0.6946, 0.6955], ["O", 0.3125, 0.0434, 0.7615], ["Al", 0.8473, 0.3452, 0.6021], ["O", 0.4751, 0.7536, 0.753], ["Al", 0.2011, 0.1881, 0.6009], ["O", 0.2259, 0.7296, 0.8096], ["Sr", 0.8069, 0.5715, 0.7847], ["Sr", 0.5231, 0.2233, 0.7295], ["O", 0.3405, 0.1887, 0.9631], ["Sr", 0.7482, 0.4308, 0.9244], ["Sr", 0.4323, 0.8356, 0.9426], ["O", 0.6398, 0.8316, 0.5856], ["O", 0.6726, 0.5424, 0.6349], ["O", 0.9355, 0.4069, 0.9035], ["Sr", 0.167, 0.9961, 0.9381], ["O", 0.8198, 0.1843, 0.5902], ["O", 0.6628, 0.8846, 0.9618], ["Sr", 0.3969, 0.4604, 0.64], ["O", 0.5128, 0.4834, 0.5887], ["O", 0.0465, 0.6531, 0.6655], ["Al", 0.2474, 0.6969, 0.8814], ["O", 0.8126, 0.6187, 0.833], ["Sr", 0.64, 0.0886, 0.6385], ["Al", 0.3313, 0.9848, 0.6017], ["Sr", 0.0134, 0.2403, 0.8129], ["O", 0.5671, 0.4151, 0.8028], ["O", 0.5773, 0.7842, 0.7009], ["O", 0.9354, 0.3569, 0.7109], ["O", 0.3801, 0.7618, 0.8579], ["O", 0.1511, 0.9294, 0.6889], ["O", 0.5335, 0.5402, 0.9597], ["Sr", 0.7288, 0.4376, 0.6719], ["O", 0.9614, 0.0717, 0.7125], ["Sr", 0.0692, 0.6073, 0.9445], ["O", 0.2147, 0.5341, 0.6332]]}, "structure_after_r2scan": {"lattice_angstrom": [[9.567, 5.524, 0.0], [-9.567, 5.524, 0.0], [0.0, 0.0, 50.802]], "sites_fractional": [["Ga", 0.0013, 0.4986, 0.5513], ["Ga", 0.1647, 0.832, 0.5526], ["Ga", 0.0042, 0.0038, 0.553], ["Ga", 0.1685, 0.3325, 0.5515], ["Ga", 0.3338, 0.6661, 0.55], ["Ga", 0.3367, 0.1645, 0.5514], ["Ga", 0.4984, 0.498, 0.5533], ["Ga", 0.665, 0.8305, 0.5512], ["Ga", 0.4987, 0.996, 0.5518], ["Ga", 0.668, 0.3347, 0.5519], ["Ga", 0.8305, 0.6661, 0.5525], ["Ga", 0.8313, 0.1649, 0.5543], ["N", 0.1655, 0.6658, 0.5395], ["N", 0.3331, 0.9971, 0.5393], ["N", 0.1713, 0.1685, 0.5394], ["N", 0.3338, 0.4989, 0.5393], ["N", 0.4987, 0.8324, 0.5384], ["N", 0.5012, 0.3318, 0.5396], ["N", 0.6641, 0.6641, 0.5392], ["N", 0.8349, 0.0012, 0.5406], ["N", 0.6651, 0.1651, 0.5404], ["N", 0.8364, 0.5008, 0.5395], ["N", 0.9987, 0.834, 0.5404], ["N", 0.9996, 0.3301, 0.54], ["Ga", 0.1662, 0.6668, 0.501], ["Ga", 0.3334, 0.9996, 0.5011], ["Ga", 0.1673, 0.1669, 0.5011], ["Ga", 0.334, 0.4996, 0.501], ["Ga", 0.5001, 0.8336, 0.5005], ["Ga", 0.5003, 0.3334, 0.5013], ["Ga", 0.6661, 0.666, 0.5012], ["Ga", 0.8339, 0.0007, 0.5018], ["Ga", 0.6666, 0.1665, 0.5016], ["Ga", 0.8338, 0.5005, 0.5011], ["Ga", 0.9995, 0.8335, 0.5017], ["Ga", 0.9996, 0.3324, 0.5014], ["N", 0.0, 0.5, 0.4886], ["N", 0.1667, 0.8333, 0.4886], ["N", 0.0, 0.0, 0.4886], ["N", 0.1667, 0.3333, 0.4886], ["N", 0.3333, 0.6667, 0.4886], ["N", 0.3333, 0.1667, 0.4886], ["N", 0.5, 0.5, 0.4886], ["N", 0.6667, 0.8333, 0.4886], ["N", 0.5, 0.0, 0.4886], ["N", 0.6667, 0.3333, 0.4886], ["N", 0.8333, 0.6667, 0.4886], ["N", 0.8333, 0.1667, 0.4886], ["Ga", 0.0, 0.5, 0.45], ["Ga", 0.1667, 0.8333, 0.45], ["Ga", 0.0, 0.0, 0.45], ["Ga", 0.1667, 0.3333, 0.45], ["Ga", 0.3333, 0.6667, 0.45], ["Ga", 0.3333, 0.1667, 0.45], ["Ga", 0.5, 0.5, 0.45], ["Ga", 0.6667, 0.8333, 0.45], ["Ga", 0.5, 0.0, 0.45], ["Ga", 0.6667, 0.3333, 0.45], ["Ga", 0.8333, 0.6667, 0.45], ["Ga", 0.8333, 0.1667, 0.45], ["N", 0.1667, 0.6667, 0.4374], ["N", 0.3333, 1.0, 0.4374], ["N", 0.1667, 0.1667, 0.4374], ["N", 0.3333, 0.5, 0.4374], ["N", 0.5, 0.8333, 0.4374], ["N", 0.5, 0.3333, 0.4374], ["N", 0.6667, 0.6667, 0.4374], ["N", 0.8333, 1.0, 0.4374], ["N", 0.6667, 0.1667, 0.4374], ["N", 0.8333, 0.5, 0.4374], ["N", 0.0, 0.8333, 0.4374], ["N", 1.0, 0.3333, 0.4374], ["Ga", 0.1667, 0.6667, 0.3989], ["Ga", 0.3333, 1.0, 0.3989], ["Ga", 0.1667, 0.1667, 0.3989], ["Ga", 0.3333, 0.5, 0.3989], ["Ga", 0.5, 0.8333, 0.3989], ["Ga", 0.5, 0.3333, 0.3989], ["Ga", 0.6667, 0.6667, 0.3989], ["Ga", 0.8333, 1.0, 0.3989], ["Ga", 0.6667, 0.1667, 0.3989], ["Ga", 0.8333, 0.5, 0.3989], ["Ga", 0.0, 0.8333, 0.3989], ["Ga", 1.0, 0.3333, 0.3989], ["N", 0.0, 0.5, 0.3863], ["N", 0.1667, 0.8333, 0.3863], ["N", 0.0, 0.0, 0.3863], ["N", 0.1667, 0.3333, 0.3863], ["N", 0.3333, 0.6667, 0.3863], ["N", 0.3333, 0.1667, 0.3863], ["N", 0.5, 0.5, 0.3863], ["N", 0.6667, 0.8333, 0.3863], ["N", 0.5, 0.0, 0.3863], ["N", 0.6667, 0.3333, 0.3863], ["N", 0.8333, 0.6667, 0.3863], ["N", 0.8333, 0.1667, 0.3863], ["Ga", 0.0, 0.5, 0.3478], ["Ga", 0.1667, 0.8333, 0.3478], ["Ga", 0.0, 0.0, 0.3478], ["Ga", 0.1667, 0.3333, 0.3478], ["Ga", 0.3333, 0.6667, 0.3478], ["Ga", 0.3333, 0.1667, 0.3478], ["Ga", 0.5, 0.5, 0.3478], ["Ga", 0.6667, 0.8333, 0.3478], ["Ga", 0.5, 0.0, 0.3478], ["Ga", 0.6667, 0.3333, 0.3478], ["Ga", 0.8333, 0.6667, 0.3478], ["Ga", 0.8333, 0.1667, 0.3478], ["N", 0.1667, 0.6667, 0.3352], ["N", 0.3333, 1.0, 0.3352], ["N", 0.1667, 0.1667, 0.3352], ["N", 0.3333, 0.5, 0.3352], ["N", 0.5, 0.8333, 0.3352], ["N", 0.5, 0.3333, 0.3352], ["N", 0.6667, 0.6667, 0.3352], ["N", 0.8333, 1.0, 0.3352], ["N", 0.6667, 0.1667, 0.3352], ["N", 0.8333, 0.5, 0.3352], ["N", 0.0, 0.8333, 0.3352], ["N", 1.0, 0.3333, 0.3352], ["H", 0.3333, 1.0, 0.3151], ["H", 0.1667, 0.1667, 0.3151], ["H", 0.3333, 0.5, 0.3151], ["H", 0.5, 0.8333, 0.3151], ["H", 0.6667, 0.6667, 0.3151], ["H", 0.6667, 0.1667, 0.3151], ["H", 0.8333, 0.5, 0.3151], ["H", 0.0, 0.8333, 0.3151], ["H", 1.0, 0.3333, 0.3151], ["Ga", 0.9865, 0.4759, 0.0013], ["Ga", 0.1683, 0.8335, 0.9981], ["Ga", 0.9921, 0.9967, 0.9988], ["Ga", 0.1706, 0.3333, 0.0093], ["Ga", 0.3195, 0.6552, 0.9979], ["Ga", 0.334, 0.17, 0.0004], ["Ga", 0.5142, 0.51, 0.9957], ["Ga", 0.6624, 0.8446, 0.9975], ["Ga", 0.4994, 0.0055, 0.0008], ["Ga", 0.666, 0.3353, 0.9984], ["Ga", 0.8433, 0.6626, 0.9988], ["Ga", 0.8417, 0.1878, 0.0014], ["N", 0.1545, 0.6565, 0.0113], ["N", 0.3312, 0.002, 0.0131], ["N", 0.1637, 0.1621, 0.0126], ["N", 0.3406, 0.5013, 0.0118], ["N", 0.4882, 0.8289, 0.0112], ["N", 0.501, 0.3395, 0.012], ["N", 0.6763, 0.6778, 0.0104], ["N", 0.8318, 0.0101, 0.0117], ["N", 0.6679, 0.1708, 0.0131], ["N", 0.8306, 0.4929, 0.0134], ["N", 0.003, 0.836, 0.0121], ["N", 0.0085, 0.3333, 0.0178], ["Ga", 0.1648, 0.6656, 0.0501], ["Ga", 0.3326, 0.9996, 0.0509], ["Ga", 0.1661, 0.1629, 0.0518], ["Ga", 0.3382, 0.5037, 0.0512], ["Ga", 0.4987, 0.8328, 0.0501], ["Ga", 0.501, 0.3353, 0.0502], ["Ga", 0.6687, 0.6688, 0.0493], ["Ga", 0.8328, 0.0011, 0.0503], ["Ga", 0.6665, 0.1677, 0.0511], ["Ga", 0.8321, 0.499, 0.0512], ["Ga", 0.0005, 0.8331, 0.0502], ["Ga", 0.9992, 0.3335, 0.0544], ["N", 0.0, 0.5, 0.0637], ["N", 0.1667, 0.8333, 0.0637], ["N", 0.0, 0.0, 0.0637], ["N", 0.1667, 0.3333, 0.0637], ["N", 0.3333, 0.6667, 0.0637], ["N", 0.3333, 0.1667, 0.0637], ["N", 0.5, 0.5, 0.0637], ["N", 0.6667, 0.8333, 0.0637], ["N", 0.5, 0.0, 0.0637], ["N", 0.6667, 0.3333, 0.0637], ["N", 0.8333, 0.6667, 0.0637], ["N", 0.8333, 0.1667, 0.0637], ["Ga", 0.0, 0.5, 0.1022], ["Ga", 0.1667, 0.8333, 0.1022], ["Ga", 0.0, 0.0, 0.1022], ["Ga", 0.1667, 0.3333, 0.1022], ["Ga", 0.3333, 0.6667, 0.1022], ["Ga", 0.3333, 0.1667, 0.1022], ["Ga", 0.5, 0.5, 0.1022], ["Ga", 0.6667, 0.8333, 0.1022], ["Ga", 0.5, 0.0, 0.1022], ["Ga", 0.6667, 0.3333, 0.1022], ["Ga", 0.8333, 0.6667, 0.1022], ["Ga", 0.8333, 0.1667, 0.1022], ["N", 0.1667, 0.6667, 0.1148], ["N", 0.3333, 1.0, 0.1148], ["N", 0.1667, 0.1667, 0.1148], ["N", 0.3333, 0.5, 0.1148], ["N", 0.5, 0.8333, 0.1148], ["N", 0.5, 0.3333, 0.1148], ["N", 0.6667, 0.6667, 0.1148], ["N", 0.8333, 1.0, 0.1148], ["N", 0.6667, 0.1667, 0.1148], ["N", 0.8333, 0.5, 0.1148], ["N", 0.0, 0.8333, 0.1148], ["N", 1.0, 0.3333, 0.1148], ["Ga", 0.1667, 0.6667, 0.1534], ["Ga", 0.3333, 1.0, 0.1534], ["Ga", 0.1667, 0.1667, 0.1534], ["Ga", 0.3333, 0.5, 0.1534], ["Ga", 0.5, 0.8333, 0.1534], ["Ga", 0.5, 0.3333, 0.1534], ["Ga", 0.6667, 0.6667, 0.1534], ["Ga", 0.8333, 1.0, 0.1534], ["Ga", 0.6667, 0.1667, 0.1534], ["Ga", 0.8333, 0.5, 0.1534], ["Ga", 0.0, 0.8333, 0.1534], ["Ga", 1.0, 0.3333, 0.1534], ["N", 0.0, 0.5, 0.166], ["N", 0.1667, 0.8333, 0.166], ["N", 0.0, 0.0, 0.166], ["N", 0.1667, 0.3333, 0.166], ["N", 0.3333, 0.6667, 0.166], ["N", 0.3333, 0.1667, 0.166], ["N", 0.5, 0.5, 0.166], ["N", 0.6667, 0.8333, 0.166], ["N", 0.5, 0.0, 0.166], ["N", 0.6667, 0.3333, 0.166], ["N", 0.8333, 0.6667, 0.166], ["N", 0.8333, 0.1667, 0.166], ["Ga", 0.0, 0.5, 0.2045], ["Ga", 0.1667, 0.8333, 0.2045], ["Ga", 0.0, 0.0, 0.2045], ["Ga", 0.1667, 0.3333, 0.2045], ["Ga", 0.3333, 0.6667, 0.2045], ["Ga", 0.3333, 0.1667, 0.2045], ["Ga", 0.5, 0.5, 0.2045], ["Ga", 0.6667, 0.8333, 0.2045], ["Ga", 0.5, 0.0, 0.2045], ["Ga", 0.6667, 0.3333, 0.2045], ["Ga", 0.8333, 0.6667, 0.2045], ["Ga", 0.8333, 0.1667, 0.2045], ["N", 0.1667, 0.6667, 0.2171], ["N", 0.3333, 1.0, 0.2171], ["N", 0.1667, 0.1667, 0.2171], ["N", 0.3333, 0.5, 0.2171], ["N", 0.5, 0.8333, 0.2171], ["N", 0.5, 0.3333, 0.2171], ["N", 0.6667, 0.6667, 0.2171], ["N", 0.8333, 1.0, 0.2171], ["N", 0.6667, 0.1667, 0.2171], ["N", 0.8333, 0.5, 0.2171], ["N", 0.0, 0.8333, 0.2171], ["N", 1.0, 0.3333, 0.2171], ["H", 0.3333, 1.0, 0.2372], ["H", 0.1667, 0.1667, 0.2372], ["H", 0.3333, 0.5, 0.2372], ["H", 0.5, 0.8333, 0.2372], ["H", 0.6667, 0.6667, 0.2372], ["H", 0.6667, 0.1667, 0.2372], ["H", 0.8333, 0.5, 0.2372], ["H", 0.0, 0.8333, 0.2372], ["H", 1.0, 0.3333, 0.2372], ["O", 0.8086, 0.6502, 0.5881], ["Sr", 0.104, 0.0158, 0.7348], ["O", 0.9346, 0.4374, 0.8069], ["O", 0.8208, 0.9311, 0.9058], ["O", 0.6734, 0.4312, 0.7481], ["O", 0.6406, 0.3665, 0.8696], ["O", 0.0522, 0.3221, 0.8612], ["O", 0.1869, 0.3436, 0.5892], ["Sr", 0.8323, 0.9737, 0.6162], ["O", 0.3182, 0.1363, 0.5884], ["O", 0.0137, 0.4813, 0.5893], ["O", 0.1499, 0.9677, 0.88], ["O", 0.9203, 0.9485, 0.8376], ["Al", 0.6238, 0.4733, 0.8456], ["Sr", 0.8971, 0.4586, 0.8552], ["Sr", 0.6915, 0.9605, 0.7691], ["O", 0.5584, 0.5816, 0.8567], ["Sr", 0.6587, 0.6231, 0.7287], ["Sr", 0.0752, 0.3064, 0.7313], ["O", 0.2047, 0.3644, 0.6826], ["O", 0.9778, 0.9965, 0.963], ["Sr", 0.8614, 0.1063, 0.9405], ["O", 0.9424, 0.7153, 0.9085], ["O", 0.4659, 0.9611, 0.5887], ["Sr", 0.7226, 0.0554, 0.7002], ["Sr", 0.8289, 0.3305, 0.7586], ["Al", 0.982, 0.7819, 0.676], ["O", 0.6408, 0.3267, 0.9627], ["O", 0.6982, 0.3655, 0.5885], ["O", 0.5, 0.0399, 0.9656], ["O", 0.9247, 0.1822, 0.7704], ["Al", 0.3689, 0.8237, 0.8251], ["Al", 0.1072, 0.552, 0.795], ["Sr", 0.0067, 0.381, 0.6638], ["O", 0.2497, 0.8042, 0.9058], ["Al", 0.6592, 0.5018, 0.6017], ["Sr", 0.6708, 0.7172, 0.6628], ["O", 0.8188, 0.3551, 0.635], ["Sr", 0.9885, 0.7009, 0.6196], ["O", 0.2156, 0.196, 0.6348], ["Al", 0.0678, 0.3781, 0.895], ["O", 0.3815, 0.5216, 0.7272], ["Sr", 0.4651, 0.152, 0.7964], ["O", 0.0901, 0.2605, 0.915], ["Al", 0.0984, 0.7989, 0.8912], ["O", 0.689, 0.7095, 0.7784], ["O", 0.0883, 0.5733, 0.7609], ["Sr", 0.4253, 0.112, 0.8749], ["Sr", 0.6888, 0.7816, 0.8232], ["O", 0.8723, 0.64, 0.9644], ["Sr", 0.4286, 0.5933, 0.7773], ["O", 0.503, 0.8268, 0.8057], ["Sr", 0.0354, 0.0933, 0.6727], ["Sr", 0.3024, 0.7536, 0.661], ["O", 0.1722, 0.8395, 0.5886], ["Sr", 0.3155, 0.4997, 0.8493], ["Sr", 0.3011, 0.4277, 0.9421], ["O", 0.9223, 0.8449, 0.6493], ["O", 0.9125, 0.3268, 0.9725], ["O", 0.2794, 0.7167, 0.7086], ["Al", 0.3478, 0.3923, 0.7023], ["Sr", 0.0083, 0.0853, 0.878], ["O", 0.3301, 0.6572, 0.5872], ["O", 0.2111, 0.4734, 0.8038], ["Sr", 0.3084, 0.8313, 0.7607], ["Al", 0.4227, 0.6999, 0.7177], ["O", 0.291, 0.2251, 0.7156], ["Al", 0.4851, 0.8104, 0.6008], ["O", 0.5028, 0.4516, 0.684], ["O", 0.2316, 0.5408, 0.8944], ["O", 0.2746, 0.6098, 0.9626], ["O", 0.3695, 0.982, 0.8319], ["Sr", 0.7649, 0.7574, 0.9448], ["Sr", 0.3309, 0.1119, 0.6703], ["O", 0.3443, 0.9748, 0.6352], ["O", 0.0307, 0.0459, 0.5884], ["Sr", 0.0904, 0.8552, 0.8313], ["O", 0.5639, 0.1619, 0.6827], ["Al", 0.4877, 0.1794, 0.9525], ["O", 0.4856, 0.173, 0.9183], ["O", 0.0971, 0.6907, 0.865], ["O", 0.1944, 0.8369, 0.9626], ["O", 0.5229, 0.8231, 0.634], ["Sr", 0.0324, 0.6109, 0.7159], ["Al", 0.1822, 0.5008, 0.6009], ["Sr", 0.7915, 0.7483, 0.8781], ["O", 0.6028, 0.1168, 0.7619], ["O", 0.8293, 0.0953, 0.6566], ["O", 0.8367, 0.6745, 0.6964], ["O", 0.2868, 0.035, 0.7635], ["Al", 0.8391, 0.3439, 0.6019], ["O", 0.4864, 0.7817, 0.7481], ["Al", 0.1891, 0.1806, 0.6014], ["O", 0.2052, 0.7289, 0.807], ["Sr", 0.7558, 0.54, 0.7906], ["Sr", 0.4954, 0.206, 0.7311], ["O", 0.3353, 0.1823, 0.9637], ["Sr", 0.7188, 0.4009, 0.9183], ["Sr", 0.4226, 0.8356, 0.9426], ["O", 0.6395, 0.836, 0.5863], ["O", 0.6508, 0.5195, 0.6352], ["O", 0.9314, 0.4074, 0.9039], ["Sr", 0.1556, 0.9951, 0.9383], ["O", 0.8195, 0.1842, 0.5904], ["O", 0.6582, 0.8822, 0.9625], ["Sr", 0.3756, 0.4404, 0.6409], ["O", 0.5019, 0.4757, 0.5886], ["O", 0.0375, 0.6628, 0.6651], ["Al", 0.2463, 0.6929, 0.8803], ["O", 0.8019, 0.6128, 0.8374], ["Sr", 0.6199, 0.0966, 0.6394], ["Al", 0.322, 0.9825, 0.6018], ["Sr", 0.0042, 0.2439, 0.813], ["O", 0.5453, 0.3848, 0.816], ["O", 0.5659, 0.7783, 0.6963], ["O", 0.9129, 0.3634, 0.7095], ["O", 0.3672, 0.7399, 0.8551], ["O", 0.1189, 0.9257, 0.6922], ["O", 0.5257, 0.5397, 0.9601], ["Sr", 0.7135, 0.4249, 0.6735], ["O", 0.9359, 0.072, 0.7151], ["Sr", 0.0487, 0.6073, 0.9434], ["O", 0.2046, 0.5258, 0.6339]]}, "definitions": "The barrier for holes is the channel's valence edge less the insulator's, and that for electrons is the insulator's conduction edge less the channel's. By our own rule, the glass's valence edge passes over one filled level for every 20 anions, which in oxides usually puts it 0.2 to 0.7 eV under the highest, and with nitrogen can put it further. Its conduction edge passes over up to as many empty levels that are spread over fewer than ten atoms.", "run_times": ["r²SCAN and HSE06 on the channel's crystal (4 atoms): 11 s on 16 vCPUs (Intel Xeon).", "melt, quench and vibrations of the glass with PET-MAD, 6 runs (114 atoms): 2,126 to 2,203 s each on 4 vCPUs (AMD EPYC).", "r²SCAN relaxation of the glass in the DFT code, 6 runs (114 atoms): 162 to 556 s each on 16 vCPUs (AMD EPYC, Intel Xeon).", "levels of the glass in the DFT code, once with HSE06 and twice with dielectric-dependent PBE0, 6 runs (114 atoms): 250 to 429 s each on 16 vCPUs (AMD EPYC).", "melt and quench of the insulator on the channel with PET-MAD, 10 runs (291 atoms): 1,224 to 3,970 s each on 16 vCPUs (AMD EPYC).", "r²SCAN relaxation of the stack in the DFT code, 10 runs (381 atoms): 335 to 844 s each on 16 vCPUs (AMD EPYC, Intel Xeon)."]}